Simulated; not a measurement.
{"material": "amorphous Co₈₆Zr₈B₆", "nominal_atomic_percent": {"B": 6.0, "Co": 86.0, "Zr": 8.0}, "how_its_cells_were_made": "The learned potential PET-OMat-S 1.0 cooled 4 melts of about 100 atoms (starting temperature 2900 to 3500 K) at 79 to 97 K/ps, with its pressure corrected to DFT's, to 45% of their starting temperature, and then to 300 K in a few ps. VASP, in r²SCAN at one k-point, with collinear spin from a ferromagnetic start, then relaxed each glass's atoms and volume at 0 K. So fast a quench leaves more disorder than a real glass has, and the composition may really crystallise or unmix.", "cell": "Number 2 of 4. One cell's values scatter about the glass's.", "atoms_in_the_cell": {"B": 6, "Co": 86, "Zr": 8}, "structure": {"method": "A learned potential's quench, relaxed in r²SCAN by VASP.", "cubic_cell_side_angstrom": 10.493, "positions_angstrom": {"B": [[3.19, 4.86, 3.87], [3.95, 7.76, 5.24], [3.6, 1.09, 9.7], [4.2, 6.86, 6.79], [0.01, 5.01, 6.98], [0.88, 10.13, 0.26]], "Co": [[8.52, 4.58, 6.48], [8.44, 2.72, 5.04], [3.95, 4.96, 7.51], [10.38, 2.95, 8.9], [1.3, 8.33, 1.29], [9.65, 7.56, 1.59], [8.35, 1.33, 1.12], [4.16, 5.74, 2.23], [8.72, 1.16, 9.19], [5.28, 8.54, 0.85], [4.85, 3.65, 3.28], [1.46, 4.94, 8.43], [7.49, 5.62, 9.67], [2.95, 3.69, 1.88], [6.16, 1.74, 1.78], [0.13, 8.66, 5.67], [2.22, 3.19, 4.26], [6.47, 9.82, 6.76], [2.07, 2.59, 9.84], [4.03, 2.76, 8.42], [7.42, 3.31, 2.84], [9.71, 1.93, 6.95], [2.39, 9.17, 5.1], [3.96, 1.49, 2.83], [1.68, 9.03, 7.41], [5.18, 10.17, 8.96], [5.73, 4.29, 9.18], [0.75, 0.59, 8.83], [2.0, 0.78, 3.81], [7.51, 1.3, 7.23], [4.68, 0.3, 0.72], [0.87, 7.88, 3.6], [0.22, 7.08, 7.65], [8.54, 5.46, 1.37], [9.1, 8.01, 3.91], [3.3, 7.33, 0.58], [2.87, 0.58, 7.9], [2.95, 6.97, 3.62], [4.79, 9.69, 4.9], [3.98, 9.0, 7.07], [4.37, 2.62, 0.4], [7.68, 9.23, 8.62], [0.02, 1.6, 0.39], [9.79, 6.42, 5.49], [2.34, 0.75, 0.97], [8.21, 1.01, 3.4], [9.39, 9.74, 10.44], [6.37, 5.42, 2.96], [7.54, 7.92, 0.26], [6.35, 1.91, 9.62], [3.35, 1.01, 5.57], [7.36, 7.41, 2.5], [3.07, 9.43, 9.83], [8.85, 0.14, 5.48], [5.04, 1.08, 7.11], [6.25, 4.0, 0.93], [10.47, 4.09, 5.09], [8.38, 8.42, 6.27], [0.84, 8.59, 9.45], [8.06, 6.67, 7.61], [0.52, 4.12, 0.42], [5.92, 10.05, 2.61], [5.85, 6.29, 0.77], [6.93, 10.27, 0.12], [4.7, 5.76, 4.96], [9.65, 3.09, 2.54], [5.34, 7.67, 3.57], [7.37, 6.51, 4.94], [7.96, 3.45, 8.42], [6.59, 4.21, 4.98], [4.17, 3.42, 5.64], [0.81, 6.41, 10.3], [1.25, 2.36, 2.22], [2.71, 7.15, 8.51], [6.16, 5.52, 6.98], [9.74, 9.79, 7.7], [7.16, 9.21, 4.38], [0.88, 0.38, 6.07], [6.06, 3.17, 7.07], [9.27, 7.46, 9.47], [8.75, 5.06, 3.76], [8.12, 9.54, 2.04], [9.65, 5.15, 8.91], [0.05, 1.87, 4.48], [8.62, 3.45, 0.15], [5.9, 7.76, 6.06]], "Zr": [[1.76, 2.89, 6.89], [0.9, 5.41, 2.73], [3.33, 5.02, 10.15], [3.32, 9.3, 2.6], [10.47, 10.27, 2.69], [2.02, 6.1, 5.88], [5.43, 7.46, 8.84], [6.05, 1.48, 4.69]]}}, "density": {"method": "The volume that VASP's r²SCAN gave after the learned potential's quench.", "known_error": "Against 31 measured amorphous metals it was 3% high on average, and its root-mean-square error in a change was 9%.", "g_per_cm3": 8.43}}